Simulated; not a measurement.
{"formula": "MoSi2", "space_group": "I4/mmm", "property": "relaxed structure and ground state", "method": {"name": "OFR2", "program": "VASP 6.6.1", "in_general": "The crystal is relaxed with density functional theory in VASP, a plane-wave PAW code, using OFR2, a meta-GGA functional that takes the density's Laplacian in place of the orbitals' kinetic energy, with spin. DFT starts from a learned potential's guess (PET-MAD or PET-OMat) where that lies near the starting structure, and from the starting structure too where the guess goes far. A few collinear magnetic orders are tried wherever a moment survives, and the relaxation keeps the starting symmetry unless such an order lowers it. All this is at 0 K, for perfectly ordered crystals, without zero-point energy, spin–orbit coupling, a Hubbard U or long-range dispersion forces. VASP gives the energies, forces and stresses, and our own optimiser moves the atoms and the cell, with the stress corrected for the finite cutoff. In our tests 14 of 17 magnets with up to four atoms gave a result, for 4 to 38 core-hours each, and most larger ones hadn't after three hours on 16 CPUs. Its stress missed its energy's slope by enough to move the volumes of elemental H, Mn and Fe by 4 to 5%, and its forces on Zr were noisy by up to 0.08 eV/Å. Two elements that it doesn't take here converged in it to energies that seem too low by over 0.1 eV per atom, and a compound could do the same.", "caveats": ["In our tests this functional took one or more elements, which it isn't run on, to energies that seem too low by over 0.1 eV per atom. A compound could do the same."]}, "structure": {"cell": {"a": 3.198, "c": 7.81}, "sites": [["Mo", "2a", 0, 0, 0], ["Si", "4e", 0, 0, 0.3354]], "relaxed_in": "OFR2", "starting_structure": "a measured one from the Crystallography Open Database", "before_relaxation": {"space_group": "I4/mmm", "cell": {"a": 3.2, "c": 7.861}, "sites": [["Mo", "2a", 0, 0, 0], ["Si", "4e", 0, 0, 0.333]]}}, "values": {"volume_Å3_per_atom": 13.31, "density_g_per_cm3": 6.33, "formation_energy_eV_per_atom": -0.454, "band_gap_eV": 0.0, "magnetic_order": "none"}, "measured": ["Measured at an unlisted temperature: a = 3.200 Å and c = 7.861 Å (Zeitschrift für Physikalische Chemie (Leipzig) 128, 39, 1927; COD 1010282). Cells that old were often given in kX units, and so may be 0.2% too short. The relaxed volume is 0.8% smaller. In the measured cell, the relaxed fractional coordinates put every atom within 0.02 Å of its measured place."], "notes_on_the_results": {"notes": ["Relaxed MoSi₂: space group I4/mmm, 3 atoms in the primitive cell, 13.31 Å³ per atom, 6.33 g/cm³", "Neighbours: Mo has 10 Si (8 at 2.60 and 2 at 2.62 Å) and 4 Mo at 3.20 Å. Si has 5 Si (1 at 2.57 and 4 at 2.63 Å) and 5 Mo (4 at 2.60 and 1 at 2.62 Å).", "Formation energy: −0.454 eV per atom, from bcc Mo (space group Im-3m) and Si (space group Fd-3m).", "Magnetism: no moments. No lower state came from starting with parallel spins.", "Band gap (OFR2): none, so it is a metal. Its electrons could fill whole bands, but these overlap the next by at least 0.97 eV. The density of states at the Fermi level, averaged over about 0.1 eV, is 0.08 per eV per atom."]}, "run_times": {"this_calculation": ["VASP, OFR2 single point, 3 runs (3 atoms, light settings): from 21 s (576 k-points) to 42 s (576 k-points, spin-polarised) on 4 vCPUs (AMD EPYC), summing to 99 s.", "The learned potential PET-OMat, finite-difference Hessian to precondition DFT's relaxation, 2 runs (3 atoms): 9 to 12 s each on 4 vCPUs.", "VASP, OFR2 relaxation (3 atoms, 512 k-points, 3 steps): 83 s on 4 vCPUs (AMD EPYC).", "VASP, OFR2 relaxation (3 atoms, 3,087 k-points, 3 steps): 1.9 min on 16 vCPUs (Intel Xeon).", "VASP, OFR2 single point with band energies (3 atoms, 1,125 k-points, bands at 284 k-points): 94 s on 4 vCPUs (AMD EPYC).", "Together these used 49 vCPU-minutes."]}}